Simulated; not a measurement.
{"material": "H-WSeTe (Te–W–Se from the bottom) on H-WSeTe (Se–W–Te from the bottom), parallel", "series": ["One layer on H-WSeTe (Se–W–Te from the bottom), parallel, on a common lattice: the upper layer changes", "H-WSeTe (Te–W–Se from the bottom) on one layer, parallel, on a common lattice: the lower layer changes", "Bilayers of one compound, trigonal prismatic (H), in which one layer is the mirror image of the other: the compound changes"], "method": "Plane-wave PAW DFT in VASP, with static nuclei and a dipole correction, for a free-standing stack. It's relaxed in r²SCAN+rVV10 at 380 eV and 12×12 k-points, and again in each of rev-vdW-DF2, optB86b-vdW and LDA, on that method's own lattice. The lattice is the lone layer's. HSE06-D3(BJ) gives single points on the r²SCAN+rVV10 structures, at 350 eV and 9×9 k-points. Levels are generalised Kohn–Sham ones, on the mesh and the lines of symmetry, or for HSE06 on its mesh and at the main method's edges and valleys. Spin–orbit coupling is left out unless it's named, and starts with spin were tried in r²SCAN+rVV10. Each layer's type of structure is assumed, and it may never have been made in that form. The whole upper layer is shifted along the cell's long diagonal, and at each shift only its mean place in the plane is held. Each stacking keeps its symmetry, which in the hollows is threefold. Barriers and stresses are read from a Fourier series through those energies and slopes. Real bilayers switch by moving their walls, so the barrier gives no coercive field. The FFT grids are set by hand, so that compared runs share them, and VASP warns wherever one is under its accurate size.", "definitions": "In the eclipsed stacking the facing anions lie over each other, and the hollow ones are a third and two thirds of the cell's long diagonal from it. A stacking's letters are its planes' sites from the bottom, with capitals for the anions and a space between layers. Two layers are parallel if the sites run the same way from the first plane of each to its second. The binding energy is against the layers alone on the same lattice, per area of one interface, and a spacing is between the facing planes of atoms. The potential's step is the electrostatic potential in the vacuum above less that below, and so is positive where the dipole points up. An electron's vacuum level is that much higher below than above. The polarisation is the dipole per area, which is ε₀ times the step. The moved electrons are those that cross the middle of a gap as the layers are put together.", "known_errors": ["Against measurements, r²SCAN+rVV10's mean absolute error, as a share of their mean, is 16% for the steps of BN's and four dichalcogenides' parallel stacks of 2 to 6 layers (chiefly Wang et al., arXiv:2108.07659, and Cao et al., arXiv:2407.20303; 14 values, mostly too low; 18% in changes between like cases, with 13 of 16 the right way; mark met); 2.8% for a BN bilayer's steps up to 1.7 GPa (arXiv:2609.30491; 5 values, mostly too high; 13% in changes between like cases, with 10 of 10 the right way; mark met); 6% for the splittings at K between the layers of WSe₂ (2 values; 36% in changes between like cases, with 1 of 1 the right way; mark met); 7% for bilayers' shear modes (10 values, mostly too low; 29% in changes between like cases, with 4 of 4 the right way; mark met); 6% for their breathing modes (7 values, mostly too low; 48% in changes between like cases, with 5 of 5 the right way; mark met); 51% for a shear wall's width in WS₂ (Weston et al., arXiv:1911.12664, who don't define it; 1 value, too high; mark missed); 0.3% for hexagonal layers' lattice constants, against their bulk crystals' (11 values, mostly too high; 2.2% in changes between like cases, with 53 of 53 the right way; mark met); 1.6% for the distances between layers' middles, against their bulk crystals' (13 values, mostly too high; 3.4% in changes between like cases, with 67 of 67 the right way; mark met). The marks are our own, and were set beforehand.", "Barriers and binding energies weren't checked against measurements. In an early sample of these bilayers, the bridge's energy differs from the RPA's by 6% (40 cases, and 30% at worst) in r²SCAN+rVV10, and by 77% (40 cases, mostly above, and 124% at worst) in HSE06-D3(BJ). Neither the RPA nor HSE06-D3(BJ) has its own spacings, on which that energy depends steeply.", "The LDA has no long-range dispersion. Its binding energies in an early sample of bilayers differ from r²SCAN+rVV10's by 34% (144 cases, mostly below, and 50% at worst).", "In an early sample, Quantum ESPRESSO differs from VASP by 7% (47 cases, mostly below, and at worst −9.9 against +1.9 mV) in the step, and 11% (56 cases, mostly below, and 18% at worst) in the bridge's energy. Each such percentage is the sum of the differences' sizes over the sum of the values'. A later case can differ by more than the sample's worst.", "A Janus layer's own step differs between the codes through Quantum ESPRESSO's potentials, which were made for PBE. In one MoSSe layer its step is 11% under VASP's with PseudoDojo's and 5% over with SG15's, while harder potentials move VASP's by under 2%.", "Band edges and gaps weren't checked against measurements. These methods' gaps, HSE06's included, are usually under a free layer's quasiparticle gap."], "layers_from_the_bottom": [{"layer": "H-WSeTe (Se–W–Te from the bottom)", "structure": "trigonal prismatic (H)", "r²SCAN+rVV10": {"own_lattice_constant_A": 3.419, "strain_percent": 0.0, "size_of_its_own_step_V": 0.748}}, {"layer": "H-WSeTe (Te–W–Se from the bottom)", "structure": "trigonal prismatic (H)", "r²SCAN+rVV10": {"own_lattice_constant_A": 3.419, "strain_percent": 0.0, "size_of_its_own_step_V": 0.748}}], "symmetry": "The two hollow stackings are each other's mirror images, with the same energy and opposite dipoles. So only the first is listed, and the bridge and the eclipsed stacking have no vertical dipole.", "lattice_constant_A": {"r²SCAN+rVV10": 3.419, "rev-vdW-DF2": 3.414, "optB86b-vdW": 3.41, "LDA": 3.363}, "binding_energy_in_the_lower_hollow_meV_per_A2": {"r²SCAN+rVV10": 21.01, "LDA": 12.32}, "stackings": {"first hollow": {"sites": "AbA BcB", "spacing_A": {"r²SCAN+rVV10": 3.683, "rev-vdW-DF2": 3.56, "optB86b-vdW": 3.566, "LDA": 3.471}, "potential's_step_mV": {"r²SCAN+rVV10": -28.7, "rev-vdW-DF2": -31.7, "optB86b-vdW": -29.9, "LDA": -35.8, "HSE06-D3(BJ)": -28.0}, "upward_force_left_on_the_upper_layer_eV_per_A_per_cell": {"HSE06-D3(BJ)": -0.204}, "electrons_moved_up_1e12_per_cm2": {"r²SCAN+rVV10": [0.72]}, "rise_of_the_mean_potential_at_the_atoms_between_the_layers_mV": {"r²SCAN+rVV10": -26.3, "rev-vdW-DF2": -28.2, "rev-vdW-DF2 with spin–orbit coupling": -28.6, "optB86b-vdW": -26.7, "LDA": -31.0, "HSE06": -26.0}, "shear_mode_of_rigid_layers_per_cm": {"r²SCAN+rVV10": 12.3, "optB86b-vdW": 13.5, "LDA": 14.9}, "breathing_mode_of_rigid_layers_per_cm": {"r²SCAN+rVV10": 21.9, "rev-vdW-DF2": 22.7, "optB86b-vdW": 22.5, "LDA": 22.5}, "gap_eV": {"r²SCAN+rVV10": 1.427, "rev-vdW-DF2": 1.238, "rev-vdW-DF2 with spin–orbit coupling": 0.928, "optB86b-vdW": 1.244, "LDA": 1.263, "HSE06": 1.738}, "valence_and_conduction_edges_against_the_vacuum_above_eV": {"r²SCAN+rVV10": [-5.524, -4.097], "rev-vdW-DF2": [-5.504, -4.265], "rev-vdW-DF2 with spin–orbit coupling": [-5.261, -4.333], "optB86b-vdW": [-5.452, -4.208], "LDA": [-5.561, -4.298], "HSE06": [-5.663, -3.926]}, "their_places": {"r²SCAN+rVV10": ["K, with 1% and 99% on the layers from the bottom", "0.58 of the way from Γ to K, with 58% and 42% on the layers from the bottom"], "rev-vdW-DF2 with spin–orbit coupling": ["K, with 3% and 97% on the layers from the bottom", "0.58 of the way from Γ to K, with 61% and 39% on the layers from the bottom"], "HSE06": ["K, with 1% and 99% on the layers from the bottom", "0.58 of the way from Γ to K, with 58% and 42% on the layers from the bottom"]}, "splitting_of_the_top_two_filled_levels_at_K_meV": {"r²SCAN+rVV10": 44.0, "rev-vdW-DF2": 51.0, "rev-vdW-DF2 with spin–orbit coupling": 59.0, "optB86b-vdW": 49.0, "LDA": 63.0, "HSE06": 43.0}}, "bridge": {"sites": "midway between the hollows", "energy_over_the_first_hollow_meV_per_cell": {"r²SCAN+rVV10": 14.12, "LDA": 18.86, "HSE06-D3(BJ)": 35.67}, "spacing_A": {"r²SCAN+rVV10": 3.8, "LDA": 3.628}, "upward_force_left_on_the_upper_layer_eV_per_A_per_cell": {"HSE06-D3(BJ)": -0.19}}, "eclipsed": {"sites": "AbA AbA", "energy_over_the_first_hollow_meV_per_cell": {"r²SCAN+rVV10": 68.08, "LDA": 69.28, "HSE06-D3(BJ)": 158.24}, "spacing_A": {"r²SCAN+rVV10": 4.281, "rev-vdW-DF2": 4.182, "optB86b-vdW": 4.183, "LDA": 4.217}, "upward_force_left_on_the_upper_layer_eV_per_A_per_cell": {"HSE06-D3(BJ)": -0.149}}}, "sliding_between_the_hollows": {"change_in_the_step_from_the_first_to_the_second_mV": {"r²SCAN+rVV10": 57.5, "rev-vdW-DF2": 63.3, "optB86b-vdW": 59.8, "LDA": 71.7, "HSE06-D3(BJ)": 55.9}, "half_the_change_in_polarisation_pC_per_m": {"r²SCAN+rVV10": 0.254, "rev-vdW-DF2": 0.28, "optB86b-vdW": 0.265, "LDA": 0.317, "HSE06-D3(BJ)": 0.248}, "methods_agree_on_that_change's_sign": "yes", "barrier_from_the_lower_hollow_meV_per_cell": {"r²SCAN+rVV10": 14.12, "LDA": 18.86}, "barrier_from_the_lower_hollow_meV_per_A2": {"r²SCAN+rVV10": 1.395, "LDA": 1.926}, "largest_shear_stress_out_of_the_lower_hollow_MPa": {"r²SCAN+rVV10": 357.0, "LDA": 508.0}}, "lone_wall_between_opposite_domains": {"model": "These are worked out from each method's sliding curve and the layer's stiffness, by the continuum Frenkel–Kontorova model of two flat sheets that share the strain, and not from a cell with a wall in it. A shear wall runs along the slip, and a tensile one across it. The width is the slip over its steepest gradient.", "layer's_C11_and_C12_N_per_m": {"r²SCAN+rVV10": [114.2, 19.6], "rev-vdW-DF2": [108.9, 17.8], "optB86b-vdW": [109.8, 17.9], "LDA": [117.4, 18.4]}, "shear_wall's_energy_eV_per_nm": {"r²SCAN+rVV10": 0.847, "optB86b-vdW": 0.911, "LDA": 1.009}, "shear_wall's_width_nm": {"r²SCAN+rVV10": 4.54, "optB86b-vdW": 4.08, "LDA": 3.89}, "tensile_wall's_energy_eV_per_nm": {"r²SCAN+rVV10": 1.316, "optB86b-vdW": 1.409, "LDA": 1.554}, "tensile_wall's_width_nm": {"r²SCAN+rVV10": 7.06, "optB86b-vdW": 6.31, "LDA": 5.99}}, "r²SCAN+rVV10_along_the_long_diagonal": {"shift_from_the_eclipsed_stacking_A": [0.0, 0.987, 1.974, 2.468, 2.961], "energy_meV_per_cell": [68.08, 41.85, 0.0, 8.04, 14.12], "spacing_A": [4.281, 4.018, 3.683, 3.746, 3.8], "potential's_step_mV": [0.0, -4.5, -28.7, -18.1, 0.0]}, "r²SCAN+rVV10_structure_in_the_first_hollow": {"cell_A": [[2.9611, -1.7096, 0.0], [2.9611, 1.7096, 0.0], [0.0, 0.0, 25.0]], "fractional_positions": {"Se": "0.0000 0.0000 0.2874; 0.3333 0.3333 0.7126", "W": "0.3333 0.3333 0.3520; 0.6667 0.6667 0.6480", "Te": "0.0000 0.0000 0.4264; 0.3333 0.3333 0.5737"}}, "run_times": ["r²SCAN+rVV10 relaxation in VASP, 7 runs (3 to 6 atoms): 89 to 273 s each on 8 vCPUs (AMD EPYC, Intel Xeon).", "r²SCAN+rVV10 relaxation in VASP, 4 runs (6 atoms): 290 to 395 s each on 16 vCPUs (AMD EPYC, Intel Xeon).", "r²SCAN+rVV10 single point and bands in VASP (6 atoms): 105 s on 16 vCPUs (AMD EPYC).", "r²SCAN+rVV10 single points in VASP (6 atoms): 780 s on 8 vCPUs (AMD EPYC).", "rev-vdW-DF2 relaxation in VASP, 9 runs (3 to 6 atoms): 32 to 208 s each on 8 vCPUs (AMD EPYC, Intel Xeon).", "rev-vdW-DF2 single point and bands in VASP (6 atoms): 73 s on 8 vCPUs (Intel Xeon).", "rev-vdW-DF2 single point and bands with spin–orbit coupling in VASP (6 atoms): 282 s on 16 vCPUs (AMD EPYC).", "rev-vdW-DF2 single points in VASP (6 atoms): 249 s on 8 vCPUs (AMD EPYC).", "optB86b-vdW relaxation in VASP, 9 runs (3 to 6 atoms): 41 to 244 s each on 8 vCPUs (AMD EPYC).", "optB86b-vdW single point and bands in VASP (6 atoms): 82 s on 8 vCPUs (Intel Xeon).", "optB86b-vdW single points in VASP (6 atoms): 192 s on 8 vCPUs (AMD EPYC).", "LDA relaxation in VASP, 9 runs (3 to 6 atoms): 25 to 203 s each on 8 vCPUs (AMD EPYC, Intel Xeon).", "LDA single point and bands in VASP (6 atoms): 70 s on 8 vCPUs (AMD EPYC).", "LDA single points in VASP (6 atoms): 140 s on 8 vCPUs (AMD EPYC).", "HSE06-D3(BJ) single point in VASP, 3 runs (6 atoms): 446 to 1,260 s each on 32 vCPUs (AMD EPYC).", "r²SCAN+rVV10 single points with spin in VASP (6 atoms): 733 s on 8 vCPUs (AMD EPYC).", "r²SCAN+rVV10 single points of the layers, together and alone, in VASP (6 atoms): 329 s on 8 vCPUs (AMD EPYC)."]}